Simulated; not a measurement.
{"formula": "Ba2CaWO6", "space_group": "I4/m", "property": "point defect", "of": {"defect": "F on O's site", "site": ["O", "8h", 0.2442, 0.2998, 0]}, "method": {"name": "HSE06 supercell at one k-point, with the atoms held where r²SCAN left them after a search in PBEsol, and corrected for its size", "program": "VASP 6.6.1, with our DFT code for the band gap and the permittivities, and pydefect 0.10.1 for the correction", "known_error": "Twenty donors' levels were 0.13 eV from measured ones on average, but the eight deeper than 0.1 eV were 0.3 off and the worst 1.2."}, "notes": ["Charges from +1 to −1 were calculated, in a supercell of 60 atoms whose images lie 10.3 Å apart. There, at one mean-value k-point, away from Γ, VASP relaxed eleven defect structures with PBEsol, and then, with r²SCAN, the best at each charge that the defect held. A relaxation stops, often at its first step in the second functional, once it is predicted to gain under 4 meV more in the first or 8 meV in the second, and that gain is counted. One that runs out of steps may have up to 50 meV left. The size correction (after Kumagai and Oba) uses a static permittivity of 24 to 27 by axis. Of two sites it is on the one that is lowest at a charge of +1, by 0.04 eV in PBEsol. Its other charges were started only there, and on another site its levels may differ.", "Only the nearest neighbours are listed, so longer bonds may be left out.", "In such a compound of W, HSE06's gap may be too wide as well as too narrow, and the levels' depths err with it.", "The remaining notes are on the crystal's structure and ground state.", "In a wide-gap oxide of Ti, V, Nb, Ta, Mo or W, the gap in r²SCAN is typically 0 to 15% below the measured edge of absorption, by our tests."], "caution": "Some of these results are doubtful; see the notes after them.", "structure": {"cell": {"a": 5.928, "c": 8.44}, "sites": [["Ba", "4d", 0, 0.5, 0.25], ["Ca", "2a", 0, 0, 0], ["W", "2b", 0, 0, 0.5], ["O", "4e", 0, 0, 0.2716], ["O", "8h", 0.2442, 0.2998, 0]], "relaxed_in": "r²SCAN", "starting_structure": "a measured one from the Crystallography Open Database"}, "values": {"host_band_gap_eV": 4.33, "stable_charges": [1, 0], "further_charges_may_be_stable": true, "transition_levels": [{"charges": "+1/0", "above_valence_band_eV": null, "below_conduction_band_eV": null}]}, "ground_state": {"method": "r²SCAN", "program": "our DFT code", "energy_above_hull_meV_per_atom": 0, "magnetic_order": "none"}, "notes_on_the_results": {"notes": ["VASP then ran HSE06 on two of the defect's structures and on the perfect cell, with the atoms held. Those are the states that were stable in r²SCAN or might become so, and the hybrid hasn't tested any other charge. The valence-band top is the perfect cell's highest level, moved by r²SCAN's step from its k-point to the true top, and the gap of 4.3 eV is HSE06's by our DFT code. These values leave out spin–orbit coupling, which narrows the ground state's gap by 0.02 eV.", "As the Fermi level rises through the gap, the defect's charge goes from +1 to 0. (+1/0) isn't settled: at a charge of 0, the study in r²SCAN, with self-interaction taken out, traps its electron, and the hybrid binds it less than that study does, and by under 0.6 eV if at all, on a structure from that study. It isn't known whether the defect can turn negative.", "Counting from the valence-band top, the study from r²SCAN's energies, in the same gap, has (+1/0) at 3.79 eV. That study's energy at a charge of 0 isn't plain r²SCAN's, whose self-interaction tends to spread a carrier. The trapped electron's energy is taken from its orbital, as calculated in the same structure without that carrier.", "At a charge of +1, it has 1 W at 2.20 Å, 1 Ca at 2.24 Å and 2 Ba at 2.86 Å, where O had 1 W at 1.93 Å, 1 Ca at 2.29 Å and 2 Ba at 2.82 Å.", "With self-interaction taken out, the study in r²SCAN traps an electron 0.54 eV from the conduction-band bottom, at a charge of 0. Methods can differ by half an eV or more on such a carrier, even on one structure.", "At a charge of −1 the extra electrons spread widely from each of the search's usual starting structures that settled in PBEsol, whose conduction band lies too low. So four distorted starting structures were relaxed again at a k-point where that band lies 0.08 eV higher. None gave a settled structure with those electrons localised in the gap. A DX centre isn't ruled out.", "These further numbers aren't settled. A state at a charge of 0 isn't counted, since a carrier is bound less than in r²SCAN with its self-interaction taken out. If it is counted, then by HSE06's own states, at +1 and 0, (+1/0) lies 0.17 eV below the conduction-band bottom.", "No starting structure put a second electron into the first one's distortion, so a state with two may lie lower than any here, which would deepen its level or add one."]}, "run_times": {"this_property": ["Our DFT code, HSE06 single point with band energies (10 atoms, 4×4×4 k-mesh, bands at 1 k-point): 28 s on 16 vCPUs (AMD EPYC).", "Our DFT code, r²SCAN single point with band energies (10 atoms, 5×5×5 k-mesh, bands at 4 k-points): 5 s on 4 vCPUs (AMD EPYC).", "Our DFT code, r²SCAN DFPT Γ-point phonons, permittivity and Born charges with their ground state (10 atoms, 4×4×4 k-mesh, further k-points of its own for the field's response): 15 s on 16 vCPUs (AMD EPYC).", "pydefect, finite-size charge corrections, 14 runs: 2 to 3 s each on 4 vCPUs, summing to 34 s.", "Its runs, timed or not, include those on the perfect crystal, and the semilocal search for the defect's structures."]}}